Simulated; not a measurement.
{"formula": "Mg2HgZnS4", "space_group": "I-42m", "property": "lattice thermal conductivity", "of": {"temperature_K": 300}, "method": {"name": "the phonons' Boltzmann equation with three-phonon, four-phonon and isotope scattering, and wave-like tunnelling between branches, on forces from r²SCAN", "program": "The DFT code, phono3py 4.13 and FourPhonon 1.3, with our own scripts for the force constants", "known_error": "In our test of r²SCAN near 300 K on 44 crystals that are bonded in three dimensions, it lay typically 13% above single crystals' measured values and 50% above polycrystals', and one in ten was off by a factor of 2."}, "notes": ["Mg and Hg are ordered here on sites with like surroundings, over which a real sample may mix them at random. The conductivity is the ordered model's. Scattering by disorder is left out, so the disordered alloy's may be several times lower, above all where it mixes unlike masses.", "The conductivity is a mean over directions, for the perfect lattice as it is at 0 K, whether or not that survives to this temperature.", "The force constants were fitted to the forces in 140 randomly displaced supercells, with Born charges found by perturbation theory with r²SCAN.", "The strongest bonds set the cubic forces' share, which says little of a loosely held atom.", "The carriers' medians are weighted by the heat that each mode carries, and that of the free path needn't be the product of the other two. These medians follow whichever modes still carry the heat, so more scattering can raise them.", "Branches are counted from the lowest at each wavevector.", "The phonons' mesh has 1,210 wavevectors, and a listed mode's share of the heat is that of all its equivalent wavevectors together. The modes nearest Γ also stand for the longer waves that the mesh misses, so their shares, and those of the lowest frequencies, depend on the mesh. The four-phonon rates are sampled at random, so the lifetime and share of a mode that is scattered mostly that way can be far off.", "Tunnelling between branches is in the conductivity, and is left out of the shares of the heat and of the medians.", "The grains' walls are taken to scatter every phonon. The values by axis within one grain have the bulk crystal's tunnelling.", "Wavevectors q are in the reciprocal axes of the conventional cell.", "The values leave out spin–orbit coupling.", "The remaining notes are on the crystal's structure and ground state.", "The gap in r²SCAN is typically 20 to 30% too narrow, by our tests."], "structure": {"cell": {"a": 5.691, "c": 11.155}, "sites": [["Mg", "4d", 0, 0.5, 0.25], ["Hg", "2a", 0, 0, 0], ["Zn", "2b", 0, 0, 0.5], ["S", "8i", 0.2326, 0.2326, 0.374]], "relaxed_in": "r²SCAN", "starting_structure": "a calculated one from the Alexandria database"}, "values": {"conductivity_W_per_m_K": 4.0, "conductivity_by_axis_W_per_m_K": {"a": 4.5, "b": 4.5, "c": 2.9}, "isotopically_pure_conductivity_W_per_m_K": 4.0, "conductivity_in_100_nm_grains_W_per_m_K": 2.3, "conductivity_by_axis_within_one_100_nm_grain_W_per_m_K": {"a": 2.8, "b": 2.8, "c": 1.4}, "frequency_below_which_heat_is_carried_in_100_nm_grains_cm-1": {"50%": 100, "90%": 164}, "percent_of_heat_by_the_lowest_three_branches_in_100_nm_grains": 32, "lattice_thermal_diffusivity_mm2_per_s": 2.4, "isochoric_heat_capacity_MJ_per_m3_K": 1.65, "heat_carriers": {"median_free_path_nm": 49, "median_speed_km_per_s": 2.2, "median_lifetime_ps": 24, "percent_of_heat_capacity_that_carries_half_the_heat": 0.67}, "frequency_below_which_heat_is_carried_cm-1": {"50%": 31, "90%": 144}, "percent_of_heat_by_frequency_cm-1": {"0 to 20": 28, "20 to 40": 27, "40 to 60": 3, "60 to 80": 4, "80 to 100": 7, "100 to 120": 11, "120 to 140": 9, "140 to 160": 5, "160 to 180": 2, "over 180": 4}, "percent_of_heat_by_branch": {"1": 25, "2": 23, "3": 10, "4": 3, "5": 3, "6": 4, "7 to 24": 32}, "modes_that_carry_the_most_heat": [{"branch": 2, "at": "q = (1/11, 0, 0)", "equivalent_wavevectors": 4, "frequency_cm-1": 15, "speed_km_per_s": 2.6, "lifetime_ps": 340, "percent_of_heat": 7.7}, {"branch": 1, "at": "q = (1/11, 0, 0)", "equivalent_wavevectors": 4, "frequency_cm-1": 12, "speed_km_per_s": 2.2, "lifetime_ps": 300, "percent_of_heat": 5.2}, {"branch": 3, "at": "q = (1/11, 0, 0)", "equivalent_wavevectors": 4, "frequency_cm-1": 23, "speed_km_per_s": 4.0, "lifetime_ps": 85, "percent_of_heat": 4.8}, {"branch": 1, "at": "q = (1/11, 0, 1/5)", "equivalent_wavevectors": 8, "frequency_cm-1": 14, "speed_km_per_s": 1.6, "lifetime_ps": 200, "percent_of_heat": 3.5}, {"branch": 2, "at": "q = (0, 0, 1/5)", "equivalent_wavevectors": 2, "frequency_cm-1": 15, "speed_km_per_s": 2.4, "lifetime_ps": 240, "percent_of_heat": 2.9}, {"branch": 1, "at": "q = (0, 0, 1/5)", "equivalent_wavevectors": 2, "frequency_cm-1": 15, "speed_km_per_s": 2.4, "lifetime_ps": 240, "percent_of_heat": 2.9}, {"branch": 2, "at": "q = (1/11, 0, 1/5)", "equivalent_wavevectors": 8, "frequency_cm-1": 23, "speed_km_per_s": 2.4, "lifetime_ps": 72, "percent_of_heat": 2.7}, {"branch": 1, "at": "q = (1/11, 1/11, 1/5)", "equivalent_wavevectors": 8, "frequency_cm-1": 18, "speed_km_per_s": 1.7, "lifetime_ps": 150, "percent_of_heat": 2.4}], "heat_capacity_weighted_anharmonic_linewidth_percent_of_frequency": 2.0, "cubic_forces_at_classical_thermal_displacements_percent_of_harmonic": 23, "four_phonon_percent_of_heat_carrying_phonons_scattering": 24, "tunnelling_percent_of_conductivity": 4}, "ground_state": {"method": "r²SCAN", "program": "dft", "energy_above_hull_meV_per_atom": 29, "magnetic_order": "none"}, "notes_on_the_results": {"notes": ["The conductivity would be 36% higher without four-phonon scattering, and 1% lower in the relaxation-time approximation.", "Our own correction for the longest sound waves, which phono3py's mesh samples poorly, gives 15% of the conductivity.", "Tunnelling isn't calculated again for the mean values without four-phonon scattering, with one isotope of each element and in grains, but is held at 0.15 W/(m K).", "By the fitted force constants, the lowest optical mode at Γ is 50 cm⁻¹, moving the atoms mostly along c, with 47% of its kinetic energy on Hg, 34% on Zn and 16% on S; and the lowest mode of the waves that double the cell, at q = (1/2, 0, 1/2), is 36 cm⁻¹, moving the atoms mostly along c, with 90% of its kinetic energy on Hg. Under 40 cm⁻¹ the fit can be off by tens of cm⁻¹, and can hide a weak instability.", "A separate calculation of its harmonic spectrum, by frozen waves, found no imaginary mode at its own wavevectors."]}, "run_times": {"this_property": ["Drawing of randomly displaced supercells: 1 s on 4 vCPUs (AMD EPYC).", "r²SCAN single point, 54 runs: from 10 s to 27 s (both of those: 40 atoms, 9 k-points) on 16 vCPUs, summing to 11 min.", "r²SCAN single point, 90 runs: from 12 s (24 atoms, 9 k-points) to 33 s (32 atoms, 12 k-points) on 4 vCPUs (AMD EPYC), summing to 32 min.", "r²SCAN DFPT permittivity and Born charges with their ground state (8 atoms, 75 k-points, further k-points of its own for the field's response): 35 s on 4 vCPUs (AMD EPYC).", "phono3py and FourPhonon, phonon Boltzmann transport with three-phonon scattering and randomly sampled four-phonon processes, after a fit of force constants to given forces (8 atoms, 1,210 three-phonon q-points): 3.2 min on 16 vCPUs (AMD EPYC).", "Together these used 6.1 vCPU-hours."]}}